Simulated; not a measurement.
{"formula": "Nb3VO8", "space_group": "Cm", "property": "magnetic ground state among collinear orders", "method": {"name": "r²SCAN+U (U = 1 eV on V)", "program": "dft", "known_error": "On oxides and halides with a U in our tests, it told rightly whether a magnet has a net moment or is an antiferromagnet in 158 of 184, missed measured ordered moments by 0.3 μB on average, and gave an order to 10 of 11 that really have none. Its competing phases and elements may have used one too. Put on one zero, their energies agreed within 0.13 meV per atom in nine of ten, but about one magnetic run in fifty ended in another state."}, "notes": ["The moments are spins alone, and a site's is that within a sphere whose radius is about 0.4 of its atom's shortest bond.", "A label such as Nb1 counts that element's sites, in the structure's order.", "The polarisation is averaged over about 0.1 eV.", "Moments that are too large can reverse the polarisation's sign, as they do in iron."], "caution": "Some of these results are doubtful; see the notes after them.", "structure": {"cell": {"a": 12.444, "b": 3.979, "c": 6.74, "beta": 106.75}, "sites": [["Nb", "2a", 0, 0, 0], ["Nb", "2a", 0.1028, 0, 0.5874], ["Nb", "2a", 0.791, 0, 0.5633], ["V", "2a", 0.6941, 0, 0.9842], ["O", "2a", 0.0404, 0, 0.2999], ["O", "2a", 0.1501, 0, 0.9208], ["O", "2a", 0.2735, 0, 0.607], ["O", "2a", 0.5262, 0, 0.9958], ["O", "2a", 0.6324, 0, 0.6347], ["O", "2a", 0.7554, 0, 0.2881], ["O", "2a", 0.8448, 0, 0.9182], ["O", "2a", 0.9555, 0, 0.6456]], "relaxed_in": "r²SCAN+U (U = 1 eV on V)", "starting_structure": "a calculated one from the Alexandria database"}, "values": {"magnetic_order": "ferromagnetic", "kind_of_order_is_decided_in_this_method": true, "net_moment_μB_per_formula_unit": 3.01, "magnetisation_T": 0.22, "site_moments_μB": {"Nb1": 0.11, "Nb3": 0.07, "V": 1.92, "O6": -0.05}, "spin_polarisation_at_fermi_level_percent": 49, "list_of_orders": [{"order": "parallel spins", "energy_meV_per_magnetic_atom": 0}, {"order": "spins opposed in none of the V–V pairs at 3.93 Å, all at 6.68 Å and all at 6.75 Å", "energy_meV_per_magnetic_atom": 4.3}, {"order": "spins opposed in none of the V–V pairs at 3.93 Å, none at 6.68 Å and half at 6.75 Å", "energy_meV_per_magnetic_atom": 13.0}, {"order": "parallel spins on V with Nb2 opposed", "energy_meV_per_magnetic_atom": 16.4}, {"order": "spins opposed in all of the V–V pairs at 3.93 Å, half at 6.68 Å and none at 6.75 Å", "energy_meV_per_magnetic_atom": 22}]}, "ground_state": {"method": "r²SCAN+U", "program": "dft", "energy_above_hull_meV_per_atom": 54}, "notes_on_the_results": {"notes": ["By their coarse meshes of k-points, the list's energies can be several meV off.", "The pairs that O bridges at over 140° are V–O–V at 3.98 Å (147°).", "This is the lowest state found from nine collinear starts. The list's distances and energies, per V, are from rougher runs with fewer k-points, on the structure to which parallel spins first relaxed. With the two compared states relaxed and with the full k-points, the best other state lies 7.3 meV per V higher. The list leaves out further states, from +24 up.", "Parallel spins gain 18.4 meV per V in another structure, to which an opposed order led, and the comparison allows for that.", "The electrons with a U may settle in several states, and this is the lowest that a search found in this cell.", "The crystal comes out as a metal with its U, which suits insulators: a U favours moments, and an order of charges or orbitals that would open a gap can be missed."]}}